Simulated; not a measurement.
{"formula": "MgCu4Sn", "space_group": "F-43m", "property": "Raman spectrum", "method": {"name": "harmonic modes at Γ, from force constants by perturbation theory in r²SCAN", "program": "The DFT code, with our own scripts for the modes and their symmetries", "known_error": "In our tests on 8 metals, half of 23 measured Raman lines were met within 2.1%, but three were 13 to 15% off."}, "notes": ["The lines' areas aren't calculated.", "The k-points can move a metal's low modes far: in our tests a denser mesh raised one by half in one metal, and made a large imaginary one real in another.", "The values leave out spin–orbit coupling."], "caution": "Some of these results are doubtful; see the notes after them.", "structure": {"cell": {"a": 6.989}, "sites": [["Mg", "4a", 0, 0, 0], ["Cu", "16e", 0.6255, 0.6255, 0.6255], ["Sn", "4c", 0.25, 0.25, 0.25]], "relaxed_in": "r²SCAN", "starting_structure": "a calculated one from the Materials Project"}, "values": {"lines_allowed_by_symmetry": 5, "strongest_line_cm-1": null, "strongest_line_percent_of_area": null, "strongest_line_efficiency_1e-9_per_cm_per_sr": null, "total_efficiency_1e-9_per_cm_per_sr": null, "lines": [{"frequency_cm-1": 123, "symmetry": "T2", "kinetic_energy_and_motion": "Sn 65%, Cu 35%"}, {"frequency_cm-1": 167, "symmetry": "E", "kinetic_energy_and_motion": "Cu 100%"}, {"frequency_cm-1": 212, "symmetry": "T2", "kinetic_energy_and_motion": "Mg 67%, Cu 27%"}, {"frequency_cm-1": 230, "symmetry": "T2", "kinetic_energy_and_motion": "Cu 74%, Mg 26%"}, {"frequency_cm-1": 311, "symmetry": "A1", "kinetic_energy_and_motion": "Cu 100%"}], "optical_modes_by_where_symmetry_allows_them": {"Raman": "A1 + E", "Raman and infrared": "3T2", "neither Raman nor infrared": "T1"}}, "ground_state": {"method": "r²SCAN", "program": "dft", "energy_above_hull_meV_per_atom": 0, "magnetic_order": "none"}, "notes_on_the_results": {"notes": ["In r²SCAN the crystal has no gap, so any laser would be in resonance.", "A separate calculation of its harmonic spectrum, by frozen waves, found no imaginary mode at its own wavevectors."]}, "run_times": {"this_property": ["r²SCAN DFPT Γ-point phonons with their ground state (6 atoms, 1,024 k-points): 4.1 min on 16 vCPUs (AMD EPYC)."]}}